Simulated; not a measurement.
{"series": "Core levels after adsorption of SiF4 on hydroxylated crystalline oxides", "what_changes": "the oxide", "about": "These values are gathered from the members' own records, and the series may have further members that aren't given here. A pair of members is compared in the methods that have both. The methods disagree on it if two put it in opposite orders, each by more than any stated margin, and it's otherwise too close to tell if one is within that margin. Signs are counted likewise. A percentage is null where the mean size is within the margin. Agreement between methods doesn't show that they're right.", "quantities": [{"quantity": "Si 2p3/2 binding energy from the clean face's vacuum level, in eV", "methods_and_checks": ["Plane-wave PAW DFT in VASP 6.6.1, as the difference of total energies with and without a core hole, corrected on a surface for the hole's periodic images. Each functional takes the same structure, which r²SCAN+rVV10 in our DFT code relaxed, mostly from a learned potential's proposal. Each element's binding energies are tied to one measured line, so the functionals' agreement on their size shows little, and it's their changes between members that test them. The runs have a frozen core, and on our test molecules r²SCAN's 2p shifts of Al, Si, P and S were on average 6 to 7% larger than all-electron PySCF's, by up to 0.6 eV, and some metals' were off by as large a share or more. A small shift whose initial- and final-state parts nearly cancel can be off by a larger one. A member with unlike atoms of an element gives the sort that its note names. Unless the quantity names an element, that atom can be of another element from one member to the next, as the one that binds comes first. Outside metals each face has its own zero, its vacuum level, so a change of binding energy between faces includes that of their potentials, and spectra wouldn't show it as it stands. Members can differ in their site and coverage, and their own records have the known errors."], "members": [{"member": "hydroxylated α-Al₂O₃(0001), with 15.3 bridging OH per nm²", "note": "2p3/2 of Si in SiF4, bonded to 4 F, and to O of the surface; its own record has a doubt; its sort is unchecked against measurements", "r²SCAN": 108.37, "HSE06": 108.41, "PBEsol": 108.07}, {"member": "hydroxylated anatase TiO₂(001), with 4.7 terminal OH per nm²", "note": "2p3/2 of Si in SiF4, bonded to 4 F, and to O of the surface; its sort is unchecked against measurements", "r²SCAN": 109.36, "HSE06": 109.51, "PBEsol": 108.97}, {"member": "hydroxylated wurtzite ZnO(0001), with 5.6 bridging OH per nm²", "note": "2p3/2 of Si in SiF4, bonded to 4 F, and to O of the surface; its own record has a doubt; its sort is unchecked against measurements", "r²SCAN": 107.26, "HSE06": 107.33, "PBEsol": 106.9}, {"member": "hydroxylated monoclinic ZrO₂(-111), with 4.5 bridging OH per nm²", "note": "2p3/2 of Si in SiF4, bonded to 4 F, and to 2 O of the surface; its sort is unchecked against measurements", "r²SCAN": 107.96, "HSE06": 108.01, "PBEsol": 107.65}, {"member": "hydroxylated monoclinic HfO₂(-111), with 2.3 terminal OH and 2.3 bridging OH per nm²", "note": "2p3/2 of Si in SiF4, bonded to 4 F, and to 2 O of the surface; its sort is unchecked against measurements", "r²SCAN": 108.45, "HSE06": 108.5, "PBEsol": 108.12}], "agreement": {"margin": 0.1, "all methods": {"on_each_member's_sign": {"agree": 5, "disagree": 0}, "on_each_pair's_order": {"agree": 9, "disagree": 0, "too_close_to_tell": 1}}, "HSE06 against r²SCAN": {"on_each_member's_sign": {"agree": 5, "disagree": 0}, "on_each_pair's_order": {"agree": 9, "disagree": 0, "too_close_to_tell": 1}, "mean_difference": 0.072, "mean_absolute_difference_as_percent_of_the_mean_size": 0.1, "mean_absolute_difference_in_changes_between_members_as_percent_of_their_mean_size": 5.1}, "PBEsol against r²SCAN": {"on_each_member's_sign": {"agree": 5, "disagree": 0}, "on_each_pair's_order": {"agree": 9, "disagree": 0, "too_close_to_tell": 1}, "mean_difference": -0.338, "mean_absolute_difference_as_percent_of_the_mean_size": 0.3, "mean_absolute_difference_in_changes_between_members_as_percent_of_their_mean_size": 4.9}}}, {"quantity": "shift from free SiF4's Si bonded to 4 F, in eV", "methods_and_checks": ["Plane-wave PAW DFT in VASP 6.6.1, as the difference of total energies with and without a core hole, corrected on a surface for the hole's periodic images. Each functional takes the same structure, which r²SCAN+rVV10 in our DFT code relaxed, mostly from a learned potential's proposal. Each element's binding energies are tied to one measured line, so the functionals' agreement on their size shows little, and it's their changes between members that test them. The runs have a frozen core, and on our test molecules r²SCAN's 2p shifts of Al, Si, P and S were on average 6 to 7% larger than all-electron PySCF's, by up to 0.6 eV, and some metals' were off by as large a share or more. A small shift whose initial- and final-state parts nearly cancel can be off by a larger one. A member with unlike atoms of an element gives the sort that its note names. Unless the quantity names an element, that atom can be of another element from one member to the next, as the one that binds comes first. Outside metals each face has its own zero, its vacuum level, so a change of binding energy between faces includes that of their potentials, and spectra wouldn't show it as it stands. Members can differ in their site and coverage, and their own records have the known errors."], "members": [{"member": "hydroxylated α-Al₂O₃(0001), with 15.3 bridging OH per nm²", "note": "2p3/2 of Si in SiF4, bonded to 4 F, and to O of the surface; counted from free SiF4's Si bonded to 4 F; its own record has a doubt; its sort is unchecked against measurements", "r²SCAN": -3.5, "HSE06": -3.57, "PBEsol": -3.53}, {"member": "hydroxylated anatase TiO₂(001), with 4.7 terminal OH per nm²", "note": "2p3/2 of Si in SiF4, bonded to 4 F, and to O of the surface; counted from free SiF4's Si bonded to 4 F; its sort is unchecked against measurements", "r²SCAN": -2.51, "HSE06": -2.46, "PBEsol": -2.62}, {"member": "hydroxylated wurtzite ZnO(0001), with 5.6 bridging OH per nm²", "note": "2p3/2 of Si in SiF4, bonded to 4 F, and to O of the surface; counted from free SiF4's Si bonded to 4 F; its own record has a doubt; its sort is unchecked against measurements", "r²SCAN": -4.61, "HSE06": -4.65, "PBEsol": -4.7}, {"member": "hydroxylated monoclinic ZrO₂(-111), with 4.5 bridging OH per nm²", "note": "2p3/2 of Si in SiF4, bonded to 4 F, and to 2 O of the surface; counted from free SiF4's Si bonded to 4 F; its sort is unchecked against measurements", "r²SCAN": -3.91, "HSE06": -3.96, "PBEsol": -3.94}, {"member": "hydroxylated monoclinic HfO₂(-111), with 2.3 terminal OH and 2.3 bridging OH per nm²", "note": "2p3/2 of Si in SiF4, bonded to 4 F, and to 2 O of the surface; counted from free SiF4's Si bonded to 4 F; its sort is unchecked against measurements", "r²SCAN": -3.43, "HSE06": -3.47, "PBEsol": -3.48}], "agreement": {"margin": 0.1, "all methods": {"on_each_member's_sign": {"agree": 5, "disagree": 0}, "on_each_pair's_order": {"agree": 9, "disagree": 0, "too_close_to_tell": 1}}, "HSE06 against r²SCAN": {"on_each_member's_sign": {"agree": 5, "disagree": 0}, "on_each_pair's_order": {"agree": 9, "disagree": 0, "too_close_to_tell": 1}, "mean_difference": -0.03, "mean_absolute_difference_as_percent_of_the_mean_size": 1.4, "mean_absolute_difference_in_changes_between_members_as_percent_of_their_mean_size": 5.3}, "PBEsol against r²SCAN": {"on_each_member's_sign": {"agree": 5, "disagree": 0}, "on_each_pair's_order": {"agree": 9, "disagree": 0, "too_close_to_tell": 1}, "mean_difference": -0.062, "mean_absolute_difference_as_percent_of_the_mean_size": 1.7, "mean_absolute_difference_in_changes_between_members_as_percent_of_their_mean_size": 4.7}}}, {"quantity": "F 1s binding energy from the clean face's vacuum level, in eV", "methods_and_checks": ["Plane-wave PAW DFT in VASP 6.6.1, as the difference of total energies with and without a core hole, corrected on a surface for the hole's periodic images. Each functional takes the same structure, which r²SCAN+rVV10 in our DFT code relaxed, mostly from a learned potential's proposal. Each element's binding energies are tied to one measured line, so the functionals' agreement on their size shows little, and it's their changes between members that test them. The runs have a frozen core, and on our test molecules r²SCAN's 2p shifts of Al, Si, P and S were on average 6 to 7% larger than all-electron PySCF's, by up to 0.6 eV, and some metals' were off by as large a share or more. A small shift whose initial- and final-state parts nearly cancel can be off by a larger one. A member with unlike atoms of an element gives the sort that its note names. Unless the quantity names an element, that atom can be of another element from one member to the next, as the one that binds comes first. Outside metals each face has its own zero, its vacuum level, so a change of binding energy between faces includes that of their potentials, and spectra wouldn't show it as it stands. Members can differ in their site and coverage, and their own records have the known errors."], "members": [{"member": "hydroxylated α-Al₂O₃(0001), with 15.3 bridging OH per nm²", "note": "1s of F in SiF4, bonded to Si; its own record has a doubt; its sort is unchecked against measurements", "r²SCAN": 690.19, "HSE06": 690.09, "PBEsol": 690.21}, {"member": "hydroxylated anatase TiO₂(001), with 4.7 terminal OH per nm²", "note": "1s of F in SiF4, bonded to Si, and to Ti of the surface; its sort is unchecked against measurements", "r²SCAN": 691.68, "HSE06": 691.72, "PBEsol": 691.55}, {"member": "hydroxylated wurtzite ZnO(0001), with 5.6 bridging OH per nm²", "note": "1s of F in SiF4, bonded to Si; its own record has a doubt; its sort is unchecked against measurements", "r²SCAN": 690.01, "HSE06": 689.96, "PBEsol": 689.92}, {"member": "hydroxylated monoclinic ZrO₂(-111), with 4.5 bridging OH per nm²", "note": "1s of F in SiF4, bonded to Si, and to Zr of the surface; its sort is unchecked against measurements", "r²SCAN": 690.16, "HSE06": 690.09, "PBEsol": 690.13}, {"member": "hydroxylated monoclinic HfO₂(-111), with 2.3 terminal OH and 2.3 bridging OH per nm²", "note": "1s of F in SiF4, bonded to Si, and to Hf of the surface; its sort is unchecked against measurements", "r²SCAN": 690.75, "HSE06": 690.68, "PBEsol": 690.69}], "agreement": {"margin": 0.1, "all methods": {"on_each_member's_sign": {"agree": 5, "disagree": 0}, "on_each_pair's_order": {"agree": 9, "disagree": 0, "too_close_to_tell": 1}}, "HSE06 against r²SCAN": {"on_each_member's_sign": {"agree": 5, "disagree": 0}, "on_each_pair's_order": {"agree": 9, "disagree": 0, "too_close_to_tell": 1}, "mean_difference": -0.05, "mean_absolute_difference_as_percent_of_the_mean_size": 0.0, "mean_absolute_difference_in_changes_between_members_as_percent_of_their_mean_size": 7.6}, "PBEsol against r²SCAN": {"on_each_member's_sign": {"agree": 5, "disagree": 0}, "on_each_pair's_order": {"agree": 9, "disagree": 0, "too_close_to_tell": 1}, "mean_difference": -0.058, "mean_absolute_difference_as_percent_of_the_mean_size": 0.0, "mean_absolute_difference_in_changes_between_members_as_percent_of_their_mean_size": 9.2}}}, {"quantity": "shift from free SiF4's F bonded to Si, in eV", "methods_and_checks": ["Plane-wave PAW DFT in VASP 6.6.1, as the difference of total energies with and without a core hole, corrected on a surface for the hole's periodic images. Each functional takes the same structure, which r²SCAN+rVV10 in our DFT code relaxed, mostly from a learned potential's proposal. Each element's binding energies are tied to one measured line, so the functionals' agreement on their size shows little, and it's their changes between members that test them. The runs have a frozen core, and on our test molecules r²SCAN's 2p shifts of Al, Si, P and S were on average 6 to 7% larger than all-electron PySCF's, by up to 0.6 eV, and some metals' were off by as large a share or more. A small shift whose initial- and final-state parts nearly cancel can be off by a larger one. A member with unlike atoms of an element gives the sort that its note names. Unless the quantity names an element, that atom can be of another element from one member to the next, as the one that binds comes first. Outside metals each face has its own zero, its vacuum level, so a change of binding energy between faces includes that of their potentials, and spectra wouldn't show it as it stands. Members can differ in their site and coverage, and their own records have the known errors."], "members": [{"member": "hydroxylated α-Al₂O₃(0001), with 15.3 bridging OH per nm²", "note": "1s of F in SiF4, bonded to Si; counted from free SiF4's F bonded to Si; its own record has a doubt; its sort is unchecked against measurements", "r²SCAN": -4.38, "HSE06": -4.47, "PBEsol": -4.32}, {"member": "hydroxylated anatase TiO₂(001), with 4.7 terminal OH per nm²", "note": "1s of F in SiF4, bonded to Si, and to Ti of the surface; counted from free SiF4's F bonded to Si; its sort is unchecked against measurements", "r²SCAN": -2.89, "HSE06": -2.83, "PBEsol": -2.97}, {"member": "hydroxylated wurtzite ZnO(0001), with 5.6 bridging OH per nm²", "note": "1s of F in SiF4, bonded to Si; counted from free SiF4's F bonded to Si; its own record has a doubt; its sort is unchecked against measurements", "r²SCAN": -4.56, "HSE06": -4.6, "PBEsol": -4.61}, {"member": "hydroxylated monoclinic ZrO₂(-111), with 4.5 bridging OH per nm²", "note": "1s of F in SiF4, bonded to Si, and to Zr of the surface; counted from free SiF4's F bonded to Si; its sort is unchecked against measurements", "r²SCAN": -4.41, "HSE06": -4.46, "PBEsol": -4.4}, {"member": "hydroxylated monoclinic HfO₂(-111), with 2.3 terminal OH and 2.3 bridging OH per nm²", "note": "1s of F in SiF4, bonded to Si, and to Hf of the surface; counted from free SiF4's F bonded to Si; its sort is unchecked against measurements", "r²SCAN": -3.82, "HSE06": -3.87, "PBEsol": -3.84}], "agreement": {"margin": 0.1, "all methods": {"on_each_member's_sign": {"agree": 5, "disagree": 0}, "on_each_pair's_order": {"agree": 9, "disagree": 0, "too_close_to_tell": 1}}, "HSE06 against r²SCAN": {"on_each_member's_sign": {"agree": 5, "disagree": 0}, "on_each_pair's_order": {"agree": 9, "disagree": 0, "too_close_to_tell": 1}, "mean_difference": -0.034, "mean_absolute_difference_as_percent_of_the_mean_size": 1.4, "mean_absolute_difference_in_changes_between_members_as_percent_of_their_mean_size": 7.9}, "PBEsol against r²SCAN": {"on_each_member's_sign": {"agree": 5, "disagree": 0}, "on_each_pair's_order": {"agree": 9, "disagree": 0, "too_close_to_tell": 1}, "mean_difference": -0.016, "mean_absolute_difference_as_percent_of_the_mean_size": 1.1, "mean_absolute_difference_in_changes_between_members_as_percent_of_their_mean_size": 8.7}}}, {"quantity": "shift from the substrate's own line, of a surface atom that the species has changed, in eV", "methods_and_checks": ["Plane-wave PAW DFT in VASP 6.6.1, as the difference of total energies with and without a core hole, corrected on a surface for the hole's periodic images. Each functional takes the same structure, which r²SCAN+rVV10 in our DFT code relaxed, mostly from a learned potential's proposal. Each element's binding energies are tied to one measured line, so the functionals' agreement on their size shows little, and it's their changes between members that test them. The runs have a frozen core, and on our test molecules r²SCAN's 2p shifts of Al, Si, P and S were on average 6 to 7% larger than all-electron PySCF's, by up to 0.6 eV, and some metals' were off by as large a share or more. A small shift whose initial- and final-state parts nearly cancel can be off by a larger one. A member with unlike atoms of an element gives the sort that its note names. Unless the quantity names an element, that atom can be of another element from one member to the next, as the one that binds comes first. Outside metals each face has its own zero, its vacuum level, so a change of binding energy between faces includes that of their potentials, and spectra wouldn't show it as it stands. Members can differ in their site and coverage, and their own records have the known errors."], "members": [{"member": "hydroxylated α-Al₂O₃(0001), with 15.3 bridging OH per nm²", "note": "1s of surface O bonded to H and Al, and to Si of the species; its own record has a doubt; its sort is unchecked against measurements", "r²SCAN": 2.97, "HSE06": 3.0, "PBEsol": 2.79}, {"member": "hydroxylated anatase TiO₂(001), with 4.7 terminal OH per nm²", "note": "2p3/2 of surface Ti bonded to 5 O, and to F of the species; its sort is unchecked against measurements", "r²SCAN": 0.11, "HSE06": 0.07, "PBEsol": 0.11}, {"member": "hydroxylated wurtzite ZnO(0001), with 5.6 bridging OH per nm²", "note": "1s of surface O bonded to H and Zn, and to Si of the species; its own record has a doubt; its sort is unchecked against measurements. Its polar slab has a field that, by a PBEsol test of one ending, lowers the top's lines against the substrate's own by roughly 0.2 eV, which can be most of a shift.", "r²SCAN": 2.25, "HSE06": 2.39, "PBEsol": 1.96}, {"member": "hydroxylated monoclinic ZrO₂(-111), with 4.5 bridging OH per nm²", "note": "3d5/2 of surface Zr bonded to 6 O, and to F of the species; its sort is unchecked against measurements", "r²SCAN": 0.2, "HSE06": 0.21, "PBEsol": 0.2}, {"member": "hydroxylated monoclinic HfO₂(-111), with 2.3 terminal OH and 2.3 bridging OH per nm²", "note": "4f7/2 of surface Hf bonded to 6 O, and to F of the species; its sort is unchecked against measurements", "r²SCAN": 0.32, "HSE06": 0.35, "PBEsol": 0.31}], "agreement": {"margin": 0.1, "all methods": {"on_each_member's_sign": {"agree": 4, "disagree": 0, "too_close_to_tell": 1}, "on_each_pair's_order": {"agree": 9, "disagree": 0, "too_close_to_tell": 1}}, "HSE06 against r²SCAN": {"on_each_member's_sign": {"agree": 4, "disagree": 0, "too_close_to_tell": 1}, "on_each_pair's_order": {"agree": 9, "disagree": 0, "too_close_to_tell": 1}, "mean_difference": 0.034, "mean_absolute_difference_as_percent_of_the_mean_size": 4.3, "mean_absolute_difference_in_changes_between_members_as_percent_of_their_mean_size": 4.9}, "PBEsol against r²SCAN": {"on_each_member's_sign": {"agree": 5, "disagree": 0}, "on_each_pair's_order": {"agree": 9, "disagree": 0, "too_close_to_tell": 1}, "mean_difference": -0.096, "mean_absolute_difference_as_percent_of_the_mean_size": 8.2, "mean_absolute_difference_in_changes_between_members_as_percent_of_their_mean_size": 9.8}}}]}